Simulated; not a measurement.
{"formula": "Nb2IrPd", "space_group": "P4/mmm", "property": "relaxed structure and formation energy", "method": {"name": "r²SCAN", "program": "dft", "known_error": "On alloys and other crystals with few anions or none in our tests, it missed measured formation enthalpies by 0.05 eV per atom and volumes by 1.5% on average. Its competing phases and elements may have used any of our builds. Put on one zero, their energies agreed within 0.13 meV per atom in nine of ten, but about one magnetic run in fifty ended in another state."}, "notes": ["A learned potential took the relaxation's first steps, and DFT finished it. No distortion of lower symmetry was looked for, except any that an order of spins or orbitals brings, so the crystal may be unstable against one.", "The values with spin–orbit coupling rest on a further run, with no atom moved. All the others leave it out.", "The hull is built from a list of measured and predicted phases of these elements, in the same method. Most of those were relaxed by a learned potential and then loosely by DFT, which in a few left the potential's cell as it was.", "In our tests the cohesive energies of 22 transition metals missed by 0.4 eV per atom on average, and a compound carries its elements' errors in proportion.", "The states at the Fermi level are averaged over about 0.1 eV.", "The formation energy is relative to bcc Nb, fcc Ir and fcc Pd (ferromagnetic in r²SCAN, unlike the real metal; the moments lower that metal by about 10 meV per Pd atom).", "Our list of phases has no other structure of this formula, so none was compared."], "structure": {"cell": {"a": 3.996, "c": 3.985}, "sites": [["Nb", "2e", 0, 0.5, 0.5], ["Ir", "1a", 0, 0, 0], ["Pd", "1c", 0.5, 0.5, 0]], "relaxed_in": "r²SCAN", "before_relaxation": {"source": "a calculated one from the Alexandria database", "space_group": "P4/mmm", "cell": {"a": 4.019, "c": 4.026}, "sites": [["Nb", "2e", 0, 0.5, 0.5], ["Ir", "1a", 0, 0, 0], ["Pd", "1c", 0.5, 0.5, 0]]}}, "values": {"formation_energy_eV_per_atom": -0.447, "energy_above_hull_meV_per_atom": 60, "cohesive_energy_eV_per_atom": 6.47, "band_gap_eV": 0.0, "states_at_fermi_level_per_eV_per_atom": 0.76, "unenhanced_sommerfeld_coefficient_mJ_per_K2_per_mol_of_atoms": 1.78, "density_g_per_cm3": 12.64, "volume_Å3_per_atom": 15.91, "magnetic_order": "none", "formation_energy_with_spin_orbit_eV_per_atom": -0.447, "band_gap_with_spin_orbit_eV": 0.0, "states_at_fermi_level_with_spin_orbit_per_eV_per_atom": 0.75, "dimensions_of_bonding": 3, "is_polar": false, "nearest_neighbours_Å": {"Nb–Ir": 2.82, "Nb–Pd": 2.82}, "neighbours": {"Nb": "4 Ir at 2.82 Å, 4 Pd at 2.82 Å and 4 Nb at 2.83 Å [cuboctahedron]", "Ir": "8 Nb at 2.82 Å and 4 Pd at 2.83 Å [cuboctahedron]", "Pd": "8 Nb at 2.82 Å and 4 Ir at 2.83 Å [cuboctahedron]"}, "shortest_distances_of_other_pairs_Å": {"Ir–Ir": 3.98, "Pd–Pd": 3.98}, "lowest_mixture_of_other_formulas": [{"formula": "NbPd2", "space_group": "Immm", "share_of_atoms": 0.375, "formation_energy_eV_per_atom": -0.436, "structure_is_from": "the Materials Project"}, {"formula": "NbIr", "space_group": "Cmcm", "share_of_atoms": 0.375, "formation_energy_eV_per_atom": -0.59}, {"formula": "Nb3Ir", "space_group": "Pm-3n", "share_of_atoms": 0.25, "formation_energy_eV_per_atom": -0.487, "structure_is_from": "the Materials Project"}], "energy_above_that_mixture_meV_per_atom": 60}, "notes_on_the_results": {"notes": ["No lower state came from starting with parallel or opposed spins."]}, "run_times": {"relaxation_and_ground_state": ["The learned potential PET-MAD, first guess at the structure, which DFT may not use (4 atoms): 13 s on 4 vCPUs (AMD EPYC).", "r²SCAN single point, 19 runs: from 4 s (4 atoms, 500 k-points, light settings) to 30 s (8 atoms, 300 k-points, spin-polarised, light settings) on 4 vCPUs (Intel Xeon), summing to 3.1 min.", "r²SCAN relaxation (4 atoms, 588 k-points, 5 steps): 11 s on 4 vCPUs (Intel Xeon).", "r²SCAN relaxation (4 atoms, 3,168 k-points, 5 steps): 18 s on 16 vCPUs (Intel Xeon).", "r²SCAN single point with band energies (4 atoms, 686 k-points, bands at 307 k-points): 14 s on 4 vCPUs (Intel Xeon).", "r²SCAN single point with density of states (4 atoms, 2,000 k-points): 20 s on 4 vCPUs (Intel Xeon).", "r²SCAN+SOC single point with density of states (4 atoms, 2,000 k-points): 28 s on 16 vCPUs (Intel Xeon).", "Together these used 29 vCPU-minutes."]}}